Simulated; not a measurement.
{"formula": "Ba8Au4Zn", "space_group": "C2/m", "property": "plasma frequency and Fermi velocity", "method": {"name": "r²SCAN", "program": "The DFT code and BoltzTraP2 26.3.1", "known_error": "In our tests on 28 metals, its plasma frequencies missed the measured ones by 13% in the median and were mostly too high, most of all in the magnets Fe and FeSn, at 1.7 and 2.6 times the measured."}, "notes": ["BoltzTraP2 interpolated the bands from 2228 irreducible k-points. The sums over the Fermi surface are at 300 K, without spin–orbit coupling. The plasma frequency is Drude's, unscreened. All electrons are taken to have one mean free path λ, which isn't calculated. Correlations that make electrons heavier are left out.", "These are the figures of the magnetic order that is given, and can change much with that order."], "structure": {"cell": {"a": 20.614, "b": 4.722, "c": 15.07, "beta": 131.25}, "sites": [["Ba", "4i", 0.0407, 0, 0.692], ["Ba", "4i", 0.3254, 0, 0.3995], ["Ba", "4i", 0.331, 0, 0.9638], ["Ba", "4i", 0.3976, 0, 0.7541], ["Au", "4i", 0.188, 0, 0.4566], ["Au", "4i", 0.3178, 0, 0.1718], ["Zn", "2a", 0, 0, 0]], "relaxed_in": "r²SCAN", "starting_structure": "a calculated one from the Alexandria database"}, "values": {"plasma_frequency_eV": 1.65, "rms_fermi_velocity_1e5_m_per_s": 2.42, "resistivity_times_mean_free_path_1e-16_ohm_m2": 47.4, "lowest_plasma_frequency_eV": 1.42, "highest_plasma_frequency_eV": 1.78, "resistivity_times_mean_free_path_along_best_axis_1e-16_ohm_m2": 41.2, "resistivity_times_mean_free_path_along_worst_axis_1e-16_ohm_m2": 61.9, "spin_polarisation_of_current_percent": 3}, "ground_state": {"method": "r²SCAN", "program": "dft", "energy_above_hull_meV_per_atom": null, "magnetic_order": "ferrimagnetic", "kind_of_order_is_decided_in_this_method": false}, "notes_on_the_results": {"notes": ["The plasma frequency is 1.78 eV along b, 1.74 at 8° from the normal to the bc plane and 1.42 at 8° from c, with a root mean square of 1.65.", "The resistivity times λ is 41.2 × 10⁻¹⁶ Ω m² along b, 43.6 at 7° from the normal to the bc plane and 61.9 at 7° from c, with a harmonic mean of 47.4.", "The mean plasma frequency is 1.18 eV for the majority spin and 1.15 eV for the minority spin, which add in squares. In these sums the two spins have 0.36 and 0.40 states per eV and atom, with root-mean-square velocities of 2.51 and 2.33 × 10⁵ m/s. With one relaxation time, the current's spin polarisation is 3%, in favour of the majority spin.", "The remaining notes are on the crystal's structure and ground state.", "The magnetic order is undecided, since the lowest states are too close to rank with confidence. The spin density's absolute value adds up to 2.32 μB per formula unit, and the moments within atomic spheres, without their signs, to 0.14. Before it's relaxed, this state lies 3.3 meV per atom below the one without spin, and 3.3 on a finer k-mesh. DFT often gives a metal weak moments that the real one lacks, so this one's may not be real.", "The energy above the hull has no value, since the competing phases weren't searched for spins that no one atom holds, which could lower them too. The crystal's state without spin lies at least 60 meV per atom above the hull, by our list of measured and predicted phases in the same method, and perhaps much more."]}, "run_times": {"this_property": ["r²SCAN single point with band energies (13 atoms, 192 k-points, bands at 40 k-points, spin-polarised): 6.6 min on 4 vCPUs (Intel Xeon).", "r²SCAN single point with band energies, 11 runs (13 atoms, 192 k-points, spin-polarised): from 2.2 min (bands at 128 k-points) to 6.2 min (bands at 296 k-points) on 16 vCPUs (Intel Xeon), summing to 48 min.", "BoltzTraP2, band interpolation and Boltzmann transport, 5 runs (13 atoms, 16 bands): from 5 s (296 irreducible k-points) to 40 s (2,228 irreducible k-points) on 4 vCPUs, summing to 64 s.", "Together these used 13 vCPU-hours."]}}